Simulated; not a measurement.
{"formula": "SrNiF5", "space_group": "C2/c", "property": "electric field gradients and quadrupole couplings", "method": {"name": "r²SCAN+U (U = 2.4 eV on Ni)", "program": "our DFT code", "known_error": "In our tests on 74 crystals, none a known magnet or with a U, 83 quadrupole couplings lay typically 10% from the measured ones, but small ones can be far off, and in four salts with nearly degenerate d orbitals Fe's Mössbauer splittings were mostly 1.6 to 3 times too large."}, "notes": ["The gradients are for atoms at rest. Vzz is the tensor's principal value of largest size. A coupling is the size of eQVzz/h, for the isotope's tabulated quadrupole moment Q (Stone, IAEA, INDC(NDS)-0833, 2021). A site's number counts its element's sites in the structure's order.", "The gradient at Ni is less sure than the known error says. In our repeats of gradients over 0.3 × 10²¹ V/m² that passed our other checks, our DFT code's and VASP's sizes differed by over a quarter at 17 of 48 sites of Ni and 12 of 44 of Ir, against 4% of all others.", "The gradients are those of the magnetic state, whose order, uneven filling of the orbitals or slight distortion can give a site a gradient or an asymmetry that the structure's symmetry forbids. Where it makes a site's atoms differ, the largest is given. An NQR line leaves out the hyperfine field of that order, which would split it.", "The remaining notes are on the crystal's structure and ground state.", "In our tests on five chlorides and bromides, the gap in r²SCAN with a U was up to 1.5 eV too narrow. We have tested no fluoride, whose gap may be several eV too narrow.", "r²SCAN+U can choose the wrong magnetic order, or give one to a crystal that really has none."], "caution": "The crystal's structure or ground state is in some doubt; see the notes after the results.", "structure": {"cell": {"a": 9.234, "b": 6.414, "c": 7.973, "beta": 115.95}, "sites": [["Sr", "4e", 0, 0.4496, 0.25], ["Ni", "4a", 0, 0, 0], ["F", "4e", 0, 0.0619, 0.25], ["F", "8f", 0.0154, 0.2833, 0.977], ["F", "8f", 0.2134, 0.0221, 0.6105]], "relaxed_in": "r²SCAN+U (U = 2.4 eV on Ni)", "starting_structure": "a calculated one, made by putting other elements into a structure from the Materials Project or the Crystallography Open Database and relaxing it with the learned potential PET-OMat"}, "values": {"sites": {"Sr": {"Vzz_1e21_V_per_m2": 1.21, "asymmetry": 0.32, "isotope": "87Sr", "quadrupole_coupling_size_MHz": 8.93, "highest_NQR_line_MHz": 1.48}, "Ni": {"Vzz_1e21_V_per_m2": -9.35, "asymmetry": 0.5, "Vzz_axis": "at 90° to its shortest bond (to F)", "isotope": "61Ni", "quadrupole_coupling_size_MHz": 36.6, "highest_NQR_line_MHz": 19.1}, "F1": {"Vzz_1e21_V_per_m2": 12.5, "asymmetry": 0.35}, "F2": {"Vzz_1e21_V_per_m2": 14.0, "asymmetry": 0.23}, "F3": {"Vzz_1e21_V_per_m2": 18.8, "asymmetry": 0.03}}}, "ground_state": {"method": "r²SCAN+U", "program": "our DFT code", "energy_above_hull_meV_per_atom": 31, "magnetic_order": "antiferromagnetic"}, "notes_on_the_results": {"notes": ["By Löwdin's projections, Ni's d orbitals hold 7.94 electrons, and dxy + dx²−y² − (dxz + dyz)/2 − dz² is −0.40, with z along the axis of Vzz. These counts move charge from anions to cations, so they compare only between sites with like neighbours, and to about 0.03 electron. A positive imbalance makes Vzz more positive, but uneven p orbitals, which aren't counted, often outweigh it.", "The remaining notes are on the crystal's structure and ground state.", "The crystal lies 31 meV per atom above another structure of this formula, one built by analogy with a form of BaMnF₅, in space group P2_12_12_1.", "The electrons with a U may settle in several states, and this is the lowest that a search found in this cell."]}, "run_times": {"this_property": ["Our DFT code, r²SCAN+U single point with electric field gradients (14 atoms, 189 k-points, spin-polarised): 65 s on 16 vCPUs (AMD EPYC).", "Our DFT code, r²SCAN+U single point (14 atoms, 189 k-points, spin-polarised): 55 s on 16 vCPUs (AMD EPYC).", "Together these used 32 vCPU-minutes."]}}